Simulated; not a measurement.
{"formula": "Sr3Ti2O7", "space_group": "I4/mmm", "property": "point defect", "of": {"defect": "V on Ti's site"}, "method": {"name": "r²SCAN supercell at one k-point, searched from several starting structures in PBEsol, relaxed in VASP, given its energies by single points in our DFT code, corrected for its size, and set against HSE06's band edges, with VASP's changes of energy in a larger supercell of 240 atoms", "program": "VASP 6.6.1 for the supercells' structures, with our DFT code for their energies, our DFT code for the band edges and the permittivity, and pydefect 0.10.1 for the correction", "known_error": "Twenty-nine levels of Ti to Cu, nearly all in tetrahedral semiconductors, were 0.2 eV from measured ones on average, but both in gaps of over 3.5 eV were 0.8 too high; formation energies were 0.5 eV off for Schottky and Frenkel pairs, nearly all in halides, and a like calculation of neutral oxygen vacancies was 0.8 eV off; those tests had no larger supercell. All those tests but the oxygen vacancies' had VASP's energies for the supercells, and not our DFT code's. The cells weren't relaxed again in our DFT code, which would usually change the energies only slightly. A capture's relaxation and emission peak are more sensitive to that."}, "notes": ["Charges from +1 to −1 were calculated, in a supercell of 108 atoms whose images lie 11.7 Å apart. There, at one mean-value k-point, away from Γ, VASP relaxed 16 defect structures with PBEsol, and then, with r²SCAN, the best at each charge that the defect held. A relaxation stops, often at its first step in the second functional, once it is predicted to gain under 4 meV more in the first or 8 meV in the second, and that gain is counted. One that runs out of steps may have up to 50 meV left. The size correction (after Kumagai and Oba) uses a static permittivity of 28 to 183 by axis.", "Where V has a partly filled d or f shell, its levels are less sure, since r²SCAN misplaces such a shell.", "Only the nearest neighbours are listed, so longer bonds may be left out. In such a compound of Ti, HSE06's gap may be too wide as well as too narrow, and the levels' depths err with it. The edges' error also passes into the formation energies of charged states, and of those with a shallow or localised carrier.", "The remaining notes are on the crystal's structure and ground state.", "The gap in r²SCAN is typically 20 to 30% too narrow, by our tests."], "values": {"host_band_gap_eV": 3.44, "stable_charges": [1, 0, -1], "transition_levels": [{"charges": "+1/0", "above_valence_band_eV": 2.32, "below_conduction_band_eV": 1.11}, {"charges": "0/-1", "above_valence_band_eV": 2.98, "below_conduction_band_eV": 0.46}], "formation_energy_with_fermi_level_at_valence_band_top_eV": {"+1": -2.34, "0": -0.02, "-1": 2.96}, "formation_energy_with_fermi_level_in_mid_gap_eV": -0.63, "growth_for_these_energies": {"favours_the_defect": "most", "chemical_potentials_from_elements_at_0_K_eV": {"V": -0.8, "Ti": -2.9}, "in_equilibrium_with": ["solid Sr₃V₂O₇ from the Materials Project"]}, "unpaired_electrons": {"+1": 0, "0": 1, "-1": 2}, "capture_of_a_carrier": {"charge_before": 0, "captures": "hole", "zero_phonon_line_eV": 2.32, "relaxation_energy_eV": null, "mean_phonon_energy_meV": null, "huang_rhys_factor": null, "classical_barrier_to_nonradiative_capture_eV": null, "emission_peak_if_radiative_eV": null, "emission_width_at_300_K_eV": null}}, "structure": {"cell": {"a": 3.902, "c": 20.343}, "sites": [["Sr", "2a", 0, 0, 0], ["Sr", "4e", 0, 0, 0.1843], ["Ti", "4e", 0, 0, 0.4024], ["O", "2b", 0, 0, 0.5], ["O", "4e", 0, 0, 0.3064], ["O", "8g", 0, 0.5, 0.0961]], "relaxed_in": "r²SCAN", "starting_structure": "a measured one from the Crystallography Open Database"}, "ground_state": {"method": "r²SCAN", "program": "our DFT code", "energy_above_hull_meV_per_atom": 0, "magnetic_order": "none"}, "notes_on_the_results": {"notes": ["Aligned by the mean electrostatic potential, HSE06's valence-band top lies 0.71 eV below r²SCAN's, and its conduction-band bottom 0.41 eV above r²SCAN's, whose gap is 2.33 eV with the supercell's settings. Unless it is said below, a deep level stays put while those edges move, so its depth changes by that edge's shift.", "The formation energies and levels are from single points in our DFT code with r²SCAN, at the same k-point, on the structures that VASP relaxed: the perfect cell's and the defect's at charges of +1, 0 and −1. The elements' energies are our DFT code's too, as the chemical potentials are. The structures, the spins, the orbitals that decide which states count, the changes in the larger supercell and the relaxation that follows a capture are VASP's. So are r²SCAN's own gap and band edges above, and the energy by which the perfect crystal traps a carrier, which therefore compares only roughly with the energies here.", "With r²SCAN, VASP also relaxed the states that are stable or nearly so in a larger supercell, of 240 atoms whose images lie 15.3 Å apart, and corrected them likewise. That changed their energies by −0.01 eV at +1, 0.00 eV at 0 and 0.00 eV at −1. The results include those changes, while the structures, the relaxation that follows a capture and any other state's energy are the first cell's. Counting from the valence-band top, the first cell alone gave (+1/0) at 2.31 eV; (0/−1) at 2.98 eV.", "At a charge of +1, it has 6 O at 1.85 to 1.93 Å, where Ti had 6 O at 1.95 to 1.98 Å. At a charge of 0, with one unpaired electron and 80% of the atoms' spin on one V, it has 6 O at 1.86 to 1.97 Å, where Ti had 6 O at 1.95 to 1.98 Å. At a charge of −1, with two unpaired electrons and 77% of the atoms' spin on one V, it has 6 O at 1.95 to 2.00 Å, where Ti had 6 O at 1.95 to 1.98 Å.", "At a charge of 0 the defect can capture a hole from the valence-band top, which frees 2.32 eV. The energy that the atoms then give to phonons is too sensitive to the small forces that were left on the initial structure, so it isn't given, and nor is what follows from it. Any error in HSE06's gap passes into these energies. Transitions within V's own d or f shells weren't calculated. The hole is taken from its band's edge, though by this method it first traps itself in this crystal, by 0.46 eV, which would lower the zero-phonon line by as much.", "O₂ is taken as no richer than at 1000 K and 1 bar, and all else is at 0 K. With the Fermi level less than 2.34 eV above the valence-band top, or less than 0.48 eV below the conduction-band bottom, its energy is below zero, so it would form until it had pushed the Fermi level back. When neutral it costs about nothing, so it mixes freely with the host."]}, "run_times": {"this_property": ["Our DFT code, r²SCAN single point, 5 runs: from 7 s (12 atoms, 64 k-points) to 2.6 min (108 atoms, 1 k-point, spin-polarised, charged cell) on 4 vCPUs, summing to 6.6 min.", "Our DFT code, HSE06 single point with band energies (12 atoms, 64 k-points, bands at 4 k-points): 12 min on 16 vCPUs (AMD EPYC).", "Our DFT code, r²SCAN single point with band energies (12 atoms, 144 k-points, bands at 4 k-points): 9 s on 4 vCPUs (AMD EPYC).", "Our DFT code, r²SCAN DFPT Γ-point phonons, permittivity and Born charges with their ground state (12 atoms, 100 k-points, further k-points of its own for the field's response): 16 s on 16 vCPUs (AMD EPYC).", "pydefect, finite-size charge corrections, 19 runs: 2 to 6 s each on 4 vCPUs, summing to 54 s.", "Its runs, timed or not, include those on the perfect crystal, and any on an element, but not those behind its hull of competing phases."]}}